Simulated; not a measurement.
{"formula": "Ca3Ag5Al6", "space_group": "Pmmn", "property": "electric field gradients and quadrupole couplings", "method": {"name": "r²SCAN", "program": "dft", "known_error": "In our tests on 74 crystals, 83 quadrupole couplings of various elements lay typically 10% from the measured ones, and within 25% four times in five, though small ones can be far off."}, "notes": ["The gradients are for atoms at rest. Vzz is the tensor's principal value of largest size. A coupling is the size of eQVzz/h, for the isotope's tabulated quadrupole moment Q (Stone, IAEA, INDC(NDS)-0833, 2021). A site's number counts its element's sites in the structure's order."], "caution": "Some of these results are doubtful; see the notes after them.", "values": {"sites": {"Ca1": {"Vzz_1e21_V_per_m2": 1.42, "asymmetry": 0.18, "isotope": "43Ca", "quadrupole_coupling_size_MHz": 1.4, "highest_NQR_line_MHz": 0.299}, "Ca2": {"Vzz_1e21_V_per_m2": 1.81, "asymmetry": 0.23, "isotope": "43Ca", "quadrupole_coupling_size_MHz": 1.78, "highest_NQR_line_MHz": 0.38}, "Ag1": {"Vzz_1e21_V_per_m2": null}, "Ag2": {"Vzz_1e21_V_per_m2": 8.24, "asymmetry": 0.5}, "Ag3": {"Vzz_1e21_V_per_m2": null}, "Al1": {"Vzz_1e21_V_per_m2": 2.78, "asymmetry": 0.14, "Vzz_axis": "along c", "isotope": "27Al", "quadrupole_coupling_size_MHz": 9.84, "highest_NQR_line_MHz": 2.94}, "Al2": {"Vzz_1e21_V_per_m2": -0.6, "asymmetry": 0.66, "Vzz_axis": "along b", "isotope": "27Al", "quadrupole_coupling_size_MHz": 2.13, "highest_NQR_line_MHz": 0.597}, "Al3": {"Vzz_1e21_V_per_m2": -1.66, "asymmetry": 0.92, "Vzz_axis": "along c", "isotope": "27Al", "quadrupole_coupling_size_MHz": 5.89, "highest_NQR_line_MHz": 1.58}, "Al4": {"Vzz_1e21_V_per_m2": -1.16, "asymmetry": 0.24, "Vzz_axis": "at 56° to its shortest bond (to Ag)", "isotope": "27Al", "quadrupole_coupling_size_MHz": 4.11, "highest_NQR_line_MHz": 1.22}}}, "structure": {"origin_choice": 2, "cell": {"a": 4.389, "b": 13.018, "c": 9.832}, "sites": [["Ca", "2a", 0.25, 0.25, 0.2388], ["Ca", "4e", 0.25, 0.5565, 0.258], ["Ag", "2a", 0.25, 0.25, 0.7038], ["Ag", "4e", 0.25, 0.1365, 0.9582], ["Ag", "4e", 0.25, 0.5899, 0.6412], ["Al", "2b", 0.25, 0.75, 0.0646], ["Al", "2b", 0.25, 0.75, 0.4731], ["Al", "4e", 0.25, 0.1018, 0.511], ["Al", "4e", 0.25, 0.567, 0.9195]], "relaxed_in": "r²SCAN", "starting_structure": "a calculated one from the Alexandria database"}, "ground_state": {"method": "r²SCAN", "program": "dft", "energy_above_hull_meV_per_atom": 23, "magnetic_order": "none"}, "notes_on_the_results": {"notes": ["In 10²¹ V/m², Vzz comes out as +1.65 (asymmetry 0.96) at Ag1 and +3.68 (asymmetry 0.60) at Ag3. That isn't given as a value, since it changes much with the k-points.", "At Al2, a coarser mesh of k-points changes the gradient by 14%.", "At Al3, a coarser mesh of k-points changes the gradient by 13%.", "By Löwdin's projections, Al1's p orbital along the axis of Vzz holds 0.80 electrons, and the two across it 0.93 each on average; Al3's p orbital along the axis of Vzz holds 0.99 electrons, and the two across it 0.77 each on average; Al4's p orbital along the axis of Vzz holds 0.90 electrons, and the two across it 0.83 each on average. These counts move charge from anions to cations, so they compare only between sites with like neighbours, and to about 0.03 electron. In our tests such counts followed large changes of a gradient, but not always those of about 10%.", "At Ca1, Ca2 and Ag2, a coarser mesh of k-points may change the gradient by up to a quarter, or by 0.04 × 10²¹ V/m² where it is small.", "Where the asymmetry is near 1, Vzz's sign and axis say little."]}, "run_times": {"this_property": ["r²SCAN single point with electric field gradients, 2 runs (28 atoms): 14 s (192 k-points) and 18 s (120 k-points) on 16 vCPUs.", "r²SCAN single point (28 atoms, 162 k-points): 54 s on 16 vCPUs (Intel Xeon).", "Together these used 23 vCPU-minutes."]}}